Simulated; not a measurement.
{"material": "amorphous Ta₀.₆Y₀.₄O₂.₁ on GaN", "family": "amorphous insulators on GaN and silicon carbide", "design": {"channel": "GaN", "host": "Ta", "guest": "Y", "share": 0.4, "nitrogen": 0}, "what": "one periodic stack of amorphous Ta₀.₆Y₀.₄O₂.₁ and GaN(0001), with two interfaces", "formula": "Ga120Ta19Y13H18N120O76", "method": "Quenched from the melt with the learned potential PET-MAD, and partly relaxed in r²SCAN with the channel's inner planes held. The barriers use this stack's line-up, HSE06 edges for the channel, and dielectric-dependent PBE0 edges for the vibrating glass. The channel is two mirrored halves, whose backs are capped with hydrogen and face each other across a gap.", "check_against_measurements": {"summary": "Barriers for holes were compared with 18 photoemission values from three groups, mostly of simple oxides on GaN. A change of insulator within one group's values was 0.63 eV off, against 1.03 eV for predicting no change, but among the metal oxides alone it was hardly better than predicting no change. Barriers for electrons failed the same check (1.6 eV off, no better than no change), and oxynitrides, the interface's own dipole and the other properties are unchecked.", "properties": {"barrier for holes": {"bar": "missed, with an error in a change of 0.63 eV, where 0.5 was allowed and predicting no change gives 1.03", "least_change_taken_as_resolved": "0.65 eV"}}, "failed": {"barrier for electrons": "an error in a change of 1.63 eV, against a bar of 0.50 and 1.60 for predicting no change"}}, "known_limit": "Against 12 measured cases on GaN and SiC, ten of this method's conduction edges were within about 0.8 eV, as often high as low. MgO's was about 3 eV too low, and that of an oxide of Al and Ti 1.5 eV too high. So a change in the barrier for electrons between insulators was no better than predicting none.", "caveats": ["By our own rule, a cell is partly crystallised if its cations' strongest Bragg peak is over half a perfect crystal's. Glassy ones have 0.15 to 0.4 of it, and some lie between.", "The hybrid's gaps of these glasses can miss those of real films by about 2 eV either way. Silica's is 9.9 eV against a measured 8.9 (Afanas'ev and Stesmans, 2000), and MgO's barriers on GaN are 2.3 eV for holes and 0.1 for electrons, against a measured 1.2 and 2.8 (Supardan and colleagues, 2019)."], "against_photoemission": "This very pair wasn't compared. In the check's Ta₂O₅ on GaN, the insulator's conduction edge over the channel's valence edge is 0.78 eV above one group's measured value, and the barrier for holes is 0.44 eV above one group's measured value. This design may miss by another amount.", "quench_ps": 13.8, "partly_crystallised": false, "strongest_bragg_peak_of_the_cations": 0.397, "barriers_ev": {"electrons": 1.665, "holes": 0.94}, "r2scan_gap_at_one_k_point_ev": 2.422, "largest_force_left_ev_angstrom": 0.102, "structure_from_learned_potential": {"lattice_angstrom": [[9.567, 5.524, 0.0], [-9.567, 5.524, 0.0], [0.0, 0.0, 45.057]], "sites_fractional": [["Ga", 0.0059, 0.5, 0.6214], ["Ga", 0.1719, 0.837, 0.6234], ["Ga", 0.9984, 0.9976, 0.6218], ["Ga", 0.1665, 0.3317, 0.6156], ["Ga", 0.3381, 0.6645, 0.6261], ["Ga", 0.3361, 0.1695, 0.6239], ["Ga", 0.5106, 0.499, 0.6246], ["Ga", 0.6657, 0.8281, 0.6245], ["Ga", 0.4995, 0.003, 0.6255], ["Ga", 0.6736, 0.333, 0.6216], ["Ga", 0.842, 0.6688, 0.6205], ["Ga", 0.8281, 0.1581, 0.6203], ["N", 0.1745, 0.6689, 0.6101], ["N", 0.3355, 0.0026, 0.6089], ["N", 0.1657, 0.1647, 0.6082], ["N", 0.3389, 0.4985, 0.6101], ["N", 0.4993, 0.8326, 0.6105], ["N", 0.5062, 0.3346, 0.6089], ["N", 0.6711, 0.6664, 0.6085], ["N", 0.8303, 0.9926, 0.6082], ["N", 0.6642, 0.1635, 0.6075], ["N", 0.8404, 0.5006, 0.6072], ["N", 0.0071, 0.8367, 0.6072], ["N", 0.9981, 0.3277, 0.6068], ["Ga", 0.1686, 0.668, 0.5658], ["Ga", 0.3341, 0.0003, 0.5658], ["Ga", 0.1667, 0.1646, 0.5644], ["Ga", 0.3363, 0.5022, 0.5651], ["Ga", 0.5001, 0.834, 0.5665], ["Ga", 0.5009, 0.3337, 0.5655], ["Ga", 0.6673, 0.6672, 0.5653], ["Ga", 0.8324, 0.9981, 0.565], ["Ga", 0.665, 0.1657, 0.5648], ["Ga", 0.8339, 0.4999, 0.5645], ["Ga", 0.0014, 0.8337, 0.5646], ["Ga", 0.9983, 0.3325, 0.5637], ["N", 0.0, 0.5, 0.5509], ["N", 0.1667, 0.8333, 0.5509], ["N", 0.0, 0.0, 0.5509], ["N", 0.1667, 0.3333, 0.5509], ["N", 0.3333, 0.6667, 0.5509], ["N", 0.3333, 0.1667, 0.5509], ["N", 0.5, 0.5, 0.5509], ["N", 0.6667, 0.8333, 0.5509], ["N", 0.5, 0.0, 0.5509], ["N", 0.6667, 0.3333, 0.5509], ["N", 0.8333, 0.6667, 0.5509], ["N", 0.8333, 0.1667, 0.5509], ["Ga", 0.0, 0.5, 0.5074], ["Ga", 0.1667, 0.8333, 0.5074], ["Ga", 0.0, 0.0, 0.5074], ["Ga", 0.1667, 0.3333, 0.5074], ["Ga", 0.3333, 0.6667, 0.5074], ["Ga", 0.3333, 0.1667, 0.5074], ["Ga", 0.5, 0.5, 0.5074], ["Ga", 0.6667, 0.8333, 0.5074], ["Ga", 0.5, 0.0, 0.5074], ["Ga", 0.6667, 0.3333, 0.5074], ["Ga", 0.8333, 0.6667, 0.5074], ["Ga", 0.8333, 0.1667, 0.5074], ["N", 0.1667, 0.6667, 0.4932], ["N", 0.3333, 1.0, 0.4932], ["N", 0.1667, 0.1667, 0.4932], ["N", 0.3333, 0.5, 0.4932], ["N", 0.5, 0.8333, 0.4932], ["N", 0.5, 0.3333, 0.4932], ["N", 0.6667, 0.6667, 0.4932], ["N", 0.8333, 1.0, 0.4932], ["N", 0.6667, 0.1667, 0.4932], ["N", 0.8333, 0.5, 0.4932], ["N", 0.0, 0.8333, 0.4932], ["N", 1.0, 0.3333, 0.4932], ["Ga", 0.1667, 0.6667, 0.4498], ["Ga", 0.3333, 1.0, 0.4498], ["Ga", 0.1667, 0.1667, 0.4498], ["Ga", 0.3333, 0.5, 0.4498], ["Ga", 0.5, 0.8333, 0.4498], ["Ga", 0.5, 0.3333, 0.4498], ["Ga", 0.6667, 0.6667, 0.4498], ["Ga", 0.8333, 1.0, 0.4498], ["Ga", 0.6667, 0.1667, 0.4498], ["Ga", 0.8333, 0.5, 0.4498], ["Ga", 0.0, 0.8333, 0.4498], ["Ga", 1.0, 0.3333, 0.4498], ["N", 0.0, 0.5, 0.4356], ["N", 0.1667, 0.8333, 0.4356], ["N", 0.0, 0.0, 0.4356], ["N", 0.1667, 0.3333, 0.4356], ["N", 0.3333, 0.6667, 0.4356], ["N", 0.3333, 0.1667, 0.4356], ["N", 0.5, 0.5, 0.4356], ["N", 0.6667, 0.8333, 0.4356], ["N", 0.5, 0.0, 0.4356], ["N", 0.6667, 0.3333, 0.4356], ["N", 0.8333, 0.6667, 0.4356], ["N", 0.8333, 0.1667, 0.4356], ["Ga", 0.0, 0.5, 0.3921], ["Ga", 0.1667, 0.8333, 0.3921], ["Ga", 0.0, 0.0, 0.3921], ["Ga", 0.1667, 0.3333, 0.3921], ["Ga", 0.3333, 0.6667, 0.3921], ["Ga", 0.3333, 0.1667, 0.3921], ["Ga", 0.5, 0.5, 0.3921], ["Ga", 0.6667, 0.8333, 0.3921], ["Ga", 0.5, 0.0, 0.3921], ["Ga", 0.6667, 0.3333, 0.3921], ["Ga", 0.8333, 0.6667, 0.3921], ["Ga", 0.8333, 0.1667, 0.3921], ["N", 0.1667, 0.6667, 0.3779], ["N", 0.3333, 1.0, 0.3779], ["N", 0.1667, 0.1667, 0.3779], ["N", 0.3333, 0.5, 0.3779], ["N", 0.5, 0.8333, 0.3779], ["N", 0.5, 0.3333, 0.3779], ["N", 0.6667, 0.6667, 0.3779], ["N", 0.8333, 1.0, 0.3779], ["N", 0.6667, 0.1667, 0.3779], ["N", 0.8333, 0.5, 0.3779], ["N", 0.0, 0.8333, 0.3779], ["N", 1.0, 0.3333, 0.3779], ["H", 0.3333, 1.0, 0.3553], ["H", 0.1667, 0.1667, 0.3553], ["H", 0.3333, 0.5, 0.3553], ["H", 0.5, 0.8333, 0.3553], ["H", 0.6667, 0.6667, 0.3553], ["H", 0.6667, 0.1667, 0.3553], ["H", 0.8333, 0.5, 0.3553], ["H", 0.0, 0.8333, 0.3553], ["H", 1.0, 0.3333, 0.3553], ["Ga", 0.999, 0.5032, 0.9991], ["Ga", 0.1618, 0.8311, 0.9984], ["Ga", 0.9984, 0.0054, 0.9972], ["Ga", 0.1703, 0.3368, 0.0005], ["Ga", 0.3325, 0.671, 0.0007], ["Ga", 0.3317, 0.168, 0.9987], ["Ga", 0.4987, 0.501, 0.0032], ["Ga", 0.6638, 0.8381, 0.0012], ["Ga", 0.5029, 0.0065, 0.001], ["Ga", 0.6655, 0.3377, 0.0043], ["Ga", 0.8325, 0.6701, 0.0027], ["Ga", 0.8337, 0.1721, 0.9988], ["N", 0.1654, 0.6687, 0.0141], ["N", 0.3308, 0.9995, 0.0126], ["N", 0.1649, 0.1671, 0.0139], ["N", 0.3335, 0.5053, 0.0147], ["N", 0.4978, 0.8377, 0.0152], ["N", 0.4948, 0.3318, 0.016], ["N", 0.6651, 0.6708, 0.015], ["N", 0.8334, 0.0052, 0.0135], ["N", 0.6686, 0.1706, 0.0151], ["N", 0.8351, 0.5046, 0.0157], ["N", 0.9995, 0.8393, 0.0136], ["N", 0.002, 0.3374, 0.0133], ["Ga", 0.1663, 0.6671, 0.0573], ["Ga", 0.3327, 0.9998, 0.0568], ["Ga", 0.1662, 0.1661, 0.0571], ["Ga", 0.3328, 0.5007, 0.058], ["Ga", 0.4997, 0.8338, 0.058], ["Ga", 0.4983, 0.3322, 0.0586], ["Ga", 0.6667, 0.6675, 0.0583], ["Ga", 0.8344, 0.0012, 0.057], ["Ga", 0.6674, 0.1664, 0.0581], ["Ga", 0.8347, 0.501, 0.0584], ["Ga", 0.0009, 0.8353, 0.0572], ["Ga", 0.0002, 0.334, 0.057], ["N", 0.0, 0.5, 0.0718], ["N", 0.1667, 0.8333, 0.0718], ["N", 0.0, 0.0, 0.0718], ["N", 0.1667, 0.3333, 0.0718], ["N", 0.3333, 0.6667, 0.0718], ["N", 0.3333, 0.1667, 0.0718], ["N", 0.5, 0.5, 0.0718], ["N", 0.6667, 0.8333, 0.0718], ["N", 0.5, 0.0, 0.0718], ["N", 0.6667, 0.3333, 0.0718], ["N", 0.8333, 0.6667, 0.0718], ["N", 0.8333, 0.1667, 0.0718], ["Ga", 0.0, 0.5, 0.1153], ["Ga", 0.1667, 0.8333, 0.1153], ["Ga", 0.0, 0.0, 0.1153], ["Ga", 0.1667, 0.3333, 0.1153], ["Ga", 0.3333, 0.6667, 0.1153], ["Ga", 0.3333, 0.1667, 0.1153], ["Ga", 0.5, 0.5, 0.1153], ["Ga", 0.6667, 0.8333, 0.1153], ["Ga", 0.5, 0.0, 0.1153], ["Ga", 0.6667, 0.3333, 0.1153], ["Ga", 0.8333, 0.6667, 0.1153], ["Ga", 0.8333, 0.1667, 0.1153], ["N", 0.1667, 0.6667, 0.1295], ["N", 0.3333, 1.0, 0.1295], ["N", 0.1667, 0.1667, 0.1295], ["N", 0.3333, 0.5, 0.1295], ["N", 0.5, 0.8333, 0.1295], ["N", 0.5, 0.3333, 0.1295], ["N", 0.6667, 0.6667, 0.1295], ["N", 0.8333, 1.0, 0.1295], ["N", 0.6667, 0.1667, 0.1295], ["N", 0.8333, 0.5, 0.1295], ["N", 0.0, 0.8333, 0.1295], ["N", 1.0, 0.3333, 0.1295], ["Ga", 0.1667, 0.6667, 0.1729], ["Ga", 0.3333, 1.0, 0.1729], ["Ga", 0.1667, 0.1667, 0.1729], ["Ga", 0.3333, 0.5, 0.1729], ["Ga", 0.5, 0.8333, 0.1729], ["Ga", 0.5, 0.3333, 0.1729], ["Ga", 0.6667, 0.6667, 0.1729], ["Ga", 0.8333, 1.0, 0.1729], ["Ga", 0.6667, 0.1667, 0.1729], ["Ga", 0.8333, 0.5, 0.1729], ["Ga", 0.0, 0.8333, 0.1729], ["Ga", 1.0, 0.3333, 0.1729], ["N", 0.0, 0.5, 0.1871], ["N", 0.1667, 0.8333, 0.1871], ["N", 0.0, 0.0, 0.1871], ["N", 0.1667, 0.3333, 0.1871], ["N", 0.3333, 0.6667, 0.1871], ["N", 0.3333, 0.1667, 0.1871], ["N", 0.5, 0.5, 0.1871], ["N", 0.6667, 0.8333, 0.1871], ["N", 0.5, 0.0, 0.1871], ["N", 0.6667, 0.3333, 0.1871], ["N", 0.8333, 0.6667, 0.1871], ["N", 0.8333, 0.1667, 0.1871], ["Ga", 0.0, 0.5, 0.2306], ["Ga", 0.1667, 0.8333, 0.2306], ["Ga", 0.0, 0.0, 0.2306], ["Ga", 0.1667, 0.3333, 0.2306], ["Ga", 0.3333, 0.6667, 0.2306], ["Ga", 0.3333, 0.1667, 0.2306], ["Ga", 0.5, 0.5, 0.2306], ["Ga", 0.6667, 0.8333, 0.2306], ["Ga", 0.5, 0.0, 0.2306], ["Ga", 0.6667, 0.3333, 0.2306], ["Ga", 0.8333, 0.6667, 0.2306], ["Ga", 0.8333, 0.1667, 0.2306], ["N", 0.1667, 0.6667, 0.2448], ["N", 0.3333, 1.0, 0.2448], ["N", 0.1667, 0.1667, 0.2448], ["N", 0.3333, 0.5, 0.2448], ["N", 0.5, 0.8333, 0.2448], ["N", 0.5, 0.3333, 0.2448], ["N", 0.6667, 0.6667, 0.2448], ["N", 0.8333, 1.0, 0.2448], ["N", 0.6667, 0.1667, 0.2448], ["N", 0.8333, 0.5, 0.2448], ["N", 0.0, 0.8333, 0.2448], ["N", 1.0, 0.3333, 0.2448], ["H", 0.3333, 1.0, 0.2674], ["H", 0.1667, 0.1667, 0.2674], ["H", 0.3333, 0.5, 0.2674], ["H", 0.5, 0.8333, 0.2674], ["H", 0.6667, 0.6667, 0.2674], ["H", 0.6667, 0.1667, 0.2674], ["H", 0.8333, 0.5, 0.2674], ["H", 0.0, 0.8333, 0.2674], ["H", 1.0, 0.3333, 0.2674], ["O", 0.8091, 0.6578, 0.9611], ["O", 0.2452, 0.9172, 0.7652], ["O", 0.6445, 0.8456, 0.9609], ["O", 0.9577, 0.7983, 0.9153], ["O", 0.4237, 0.9676, 0.8482], ["O", 0.3065, 0.4413, 0.8542], ["O", 0.3664, 0.4939, 0.9119], ["Y", 0.6495, 0.2204, 0.7536], ["Ta", 0.4352, 0.2587, 0.8002], ["O", 0.5578, 0.5291, 0.6651], ["Y", 0.6344, 0.4492, 0.8709], ["O", 0.0864, 0.4345, 0.7476], ["Ta", 0.1475, 0.0318, 0.758], ["O", 0.8411, 0.2002, 0.9578], ["O", 0.1923, 0.9725, 0.8789], ["O", 0.6137, 0.6115, 0.8482], ["O", 0.4809, 0.3142, 0.8381], ["O", 0.5634, 0.3218, 0.7154], ["O", 0.4896, 0.0129, 0.7302], ["O", 0.6345, 0.8051, 0.6653], ["O", 0.6606, 0.6168, 0.908], ["Ta", 0.3597, 0.8502, 0.7539], ["O", 0.5905, 0.37, 0.7713], ["Y", 0.7402, 0.5252, 0.6941], ["O", 0.5024, 0.4807, 0.9622], ["O", 0.5152, 0.3392, 0.9145], ["O", 0.9019, 0.4758, 0.7081], ["O", 0.7446, 0.1128, 0.8321], ["Ta", 0.5033, 0.6357, 0.6912], ["O", 0.8044, 0.4806, 0.9155], ["Ta", 0.9644, 0.6226, 0.8261], ["O", 0.8899, 0.7517, 0.8243], ["O", 0.82, 0.4928, 0.8486], ["O", 0.0167, 0.2941, 0.7008], ["O", 0.0653, 0.5085, 0.8313], ["O", 0.7281, 0.3567, 0.6612], ["O", 0.3489, 0.7016, 0.9597], ["Ta", 0.9935, 0.6554, 0.9308], ["O", 0.0461, 0.1729, 0.8428], ["Ta", 0.9451, 0.202, 0.7389], ["Ta", 0.5587, 0.9915, 0.8203], ["O", 0.3336, 0.1939, 0.6628], ["O", 0.3551, 0.4726, 0.7149], ["O", 0.1144, 0.6845, 0.9007], ["O", 0.3037, 0.6962, 0.8644], ["O", 0.9728, 0.9023, 0.7699], ["O", 0.2686, 0.7336, 0.7225], ["O", 0.5574, 0.7812, 0.7196], ["Y", 0.6865, 0.2177, 0.9318], ["O", 0.9799, 0.9754, 0.6627], ["O", 0.3898, 0.3901, 0.7789], ["Ta", 0.8551, 0.1156, 0.8671], ["O", 0.8275, 0.0135, 0.7271], ["O", 0.6752, 0.7464, 0.7872], ["O", 0.1687, 0.8516, 0.6648], ["Ta", 0.1287, 0.3721, 0.8439], ["O", 0.9884, 0.0154, 0.9559], ["Ta", 0.1136, 0.5128, 0.785], ["Y", 0.3787, 0.0955, 0.6961], ["O", 0.8916, 0.0344, 0.9012], ["O", 0.8826, 0.6821, 0.6602], ["O", 0.3212, 0.1683, 0.958], ["O", 0.5362, 0.0231, 0.959], ["Y", 0.458, 0.6433, 0.8748], ["O", 0.8441, 0.2284, 0.769], ["O", 0.1931, 0.2033, 0.9105], ["Y", 0.6424, 0.984, 0.694], ["O", 0.9992, 0.5275, 0.959], ["O", 0.5246, 0.1407, 0.7985], ["O", 0.882, 0.7474, 0.7137], ["O", 0.1972, 0.3423, 0.9597], ["O", 0.1294, 0.7847, 0.8396], ["Y", 0.7876, 0.8402, 0.9266], ["O", 0.8482, 0.9387, 0.8482], ["O", 0.9987, 0.3047, 0.8804], ["O", 0.3737, 0.8996, 0.9115], ["Ta", 0.268, 0.8365, 0.8739], ["O", 0.8043, 0.1456, 0.6604], ["Y", 0.0129, 0.2198, 0.9297], ["O", 0.6642, 0.3524, 0.964], ["Ta", 0.7176, 0.7737, 0.8262], ["O", 0.4941, 0.0156, 0.666], ["O", 0.0353, 0.4644, 0.66], ["Ta", 0.3411, 0.3419, 0.9326], ["O", 0.5756, 0.8191, 0.9067], ["Ta", 0.4579, 0.3925, 0.7399], ["Y", 0.1599, 0.996, 0.9272], ["O", 0.5786, 0.8327, 0.8361], ["O", 0.7292, 0.1431, 0.8912], ["Ta", 0.8649, 0.3254, 0.6823], ["O", 0.9714, 0.573, 0.7863], ["O", 0.757, 0.1987, 0.7141], ["O", 0.0864, 0.1691, 0.7533], ["O", 0.1283, 0.814, 0.9576], ["Ta", 0.0145, 0.8532, 0.6838], ["Y", 0.1712, 0.5263, 0.7028], ["Ta", 0.6634, 0.5013, 0.9392], ["O", 0.2368, 0.1063, 0.8003], ["Ta", 0.4824, 0.8494, 0.9381], ["O", 0.2765, 0.679, 0.7815], ["Y", 0.076, 0.9776, 0.8394], ["Y", 0.7626, 0.8041, 0.7439], ["O", 0.6115, 0.5802, 0.7243], ["O", 0.5225, 0.9133, 0.7821], ["O", 0.1414, 0.9742, 0.7156], ["O", 0.3374, 0.1907, 0.7409], ["O", 0.3494, 0.6263, 0.6676], ["O", 0.1493, 0.3761, 0.8017]]}, "structure_after_r2scan": {"lattice_angstrom": [[9.567, 5.524, 0.0], [-9.567, 5.524, 0.0], [0.0, 0.0, 45.057]], "sites_fractional": [["Ga", 0.0053, 0.4986, 0.622], ["Ga", 0.1719, 0.8367, 0.6236], ["Ga", 0.998, 0.9963, 0.6218], ["Ga", 0.1669, 0.3309, 0.6163], ["Ga", 0.3381, 0.6631, 0.626], ["Ga", 0.3361, 0.1681, 0.6239], ["Ga", 0.5111, 0.4982, 0.6242], ["Ga", 0.6657, 0.8271, 0.6244], ["Ga", 0.4993, 0.0011, 0.6253], ["Ga", 0.6733, 0.3315, 0.6214], ["Ga", 0.8422, 0.667, 0.6205], ["Ga", 0.8278, 0.157, 0.6205], ["N", 0.1739, 0.6676, 0.6104], ["N", 0.3355, 0.0014, 0.6087], ["N", 0.1656, 0.1636, 0.6083], ["N", 0.3393, 0.4976, 0.6099], ["N", 0.4993, 0.831, 0.6103], ["N", 0.5061, 0.3335, 0.6087], ["N", 0.672, 0.6659, 0.6084], ["N", 0.8303, 0.992, 0.6081], ["N", 0.6641, 0.1622, 0.6074], ["N", 0.8405, 0.4991, 0.6072], ["N", 0.007, 0.8356, 0.6072], ["N", 0.9983, 0.3271, 0.6071], ["Ga", 0.1684, 0.6678, 0.5661], ["Ga", 0.3341, 0.0002, 0.5658], ["Ga", 0.1666, 0.1646, 0.5646], ["Ga", 0.3361, 0.5019, 0.5652], ["Ga", 0.5, 0.8339, 0.5665], ["Ga", 0.5009, 0.3335, 0.5656], ["Ga", 0.6675, 0.6673, 0.5654], ["Ga", 0.8323, 0.998, 0.5651], ["Ga", 0.6649, 0.1655, 0.5649], ["Ga", 0.834, 0.4998, 0.5646], ["Ga", 0.0014, 0.8337, 0.5647], ["Ga", 0.9984, 0.3325, 0.564], ["N", 0.0, 0.5, 0.5509], ["N", 0.1667, 0.8333, 0.5509], ["N", 0.0, 0.0, 0.5509], ["N", 0.1667, 0.3333, 0.5509], ["N", 0.3333, 0.6667, 0.5509], ["N", 0.3333, 0.1667, 0.5509], ["N", 0.5, 0.5, 0.5509], ["N", 0.6667, 0.8333, 0.5509], ["N", 0.5, 0.0, 0.5509], ["N", 0.6667, 0.3333, 0.5509], ["N", 0.8333, 0.6667, 0.5509], ["N", 0.8333, 0.1667, 0.5509], ["Ga", 0.0, 0.5, 0.5074], ["Ga", 0.1667, 0.8333, 0.5074], ["Ga", 0.0, 0.0, 0.5074], ["Ga", 0.1667, 0.3333, 0.5074], ["Ga", 0.3333, 0.6667, 0.5074], ["Ga", 0.3333, 0.1667, 0.5074], ["Ga", 0.5, 0.5, 0.5074], ["Ga", 0.6667, 0.8333, 0.5074], ["Ga", 0.5, 0.0, 0.5074], ["Ga", 0.6667, 0.3333, 0.5074], ["Ga", 0.8333, 0.6667, 0.5074], ["Ga", 0.8333, 0.1667, 0.5074], ["N", 0.1667, 0.6667, 0.4932], ["N", 0.3333, 1.0, 0.4932], ["N", 0.1667, 0.1667, 0.4932], ["N", 0.3333, 0.5, 0.4932], ["N", 0.5, 0.8333, 0.4932], ["N", 0.5, 0.3333, 0.4932], ["N", 0.6667, 0.6667, 0.4932], ["N", 0.8333, 1.0, 0.4932], ["N", 0.6667, 0.1667, 0.4932], ["N", 0.8333, 0.5, 0.4932], ["N", 0.0, 0.8333, 0.4932], ["N", 1.0, 0.3333, 0.4932], ["Ga", 0.1667, 0.6667, 0.4498], ["Ga", 0.3333, 1.0, 0.4498], ["Ga", 0.1667, 0.1667, 0.4498], ["Ga", 0.3333, 0.5, 0.4498], ["Ga", 0.5, 0.8333, 0.4498], ["Ga", 0.5, 0.3333, 0.4498], ["Ga", 0.6667, 0.6667, 0.4498], ["Ga", 0.8333, 1.0, 0.4498], ["Ga", 0.6667, 0.1667, 0.4498], ["Ga", 0.8333, 0.5, 0.4498], ["Ga", 0.0, 0.8333, 0.4498], ["Ga", 1.0, 0.3333, 0.4498], ["N", 0.0, 0.5, 0.4356], ["N", 0.1667, 0.8333, 0.4356], ["N", 0.0, 0.0, 0.4356], ["N", 0.1667, 0.3333, 0.4356], ["N", 0.3333, 0.6667, 0.4356], ["N", 0.3333, 0.1667, 0.4356], ["N", 0.5, 0.5, 0.4356], ["N", 0.6667, 0.8333, 0.4356], ["N", 0.5, 0.0, 0.4356], ["N", 0.6667, 0.3333, 0.4356], ["N", 0.8333, 0.6667, 0.4356], ["N", 0.8333, 0.1667, 0.4356], ["Ga", 0.0, 0.5, 0.3921], ["Ga", 0.1667, 0.8333, 0.3921], ["Ga", 0.0, 0.0, 0.3921], ["Ga", 0.1667, 0.3333, 0.3921], ["Ga", 0.3333, 0.6667, 0.3921], ["Ga", 0.3333, 0.1667, 0.3921], ["Ga", 0.5, 0.5, 0.3921], ["Ga", 0.6667, 0.8333, 0.3921], ["Ga", 0.5, 0.0, 0.3921], ["Ga", 0.6667, 0.3333, 0.3921], ["Ga", 0.8333, 0.6667, 0.3921], ["Ga", 0.8333, 0.1667, 0.3921], ["N", 0.1667, 0.6667, 0.3779], ["N", 0.3333, 1.0, 0.3779], ["N", 0.1667, 0.1667, 0.3779], ["N", 0.3333, 0.5, 0.3779], ["N", 0.5, 0.8333, 0.3779], ["N", 0.5, 0.3333, 0.3779], ["N", 0.6667, 0.6667, 0.3779], ["N", 0.8333, 1.0, 0.3779], ["N", 0.6667, 0.1667, 0.3779], ["N", 0.8333, 0.5, 0.3779], ["N", 0.0, 0.8333, 0.3779], ["N", 1.0, 0.3333, 0.3779], ["H", 0.3333, 1.0, 0.3553], ["H", 0.1667, 0.1667, 0.3553], ["H", 0.3333, 0.5, 0.3553], ["H", 0.5, 0.8333, 0.3553], ["H", 0.6667, 0.6667, 0.3553], ["H", 0.6667, 0.1667, 0.3553], ["H", 0.8333, 0.5, 0.3553], ["H", 0.0, 0.8333, 0.3553], ["H", 1.0, 0.3333, 0.3553], ["Ga", 0.9976, 0.5023, 0.9992], ["Ga", 0.16, 0.8299, 0.9982], ["Ga", 0.9965, 0.0041, 0.9971], ["Ga", 0.168, 0.3354, 0.0004], ["Ga", 0.3308, 0.6698, 0.0005], ["Ga", 0.3298, 0.167, 0.9986], ["Ga", 0.4972, 0.4999, 0.003], ["Ga", 0.6622, 0.8373, 0.0011], ["Ga", 0.5011, 0.0047, 0.0008], ["Ga", 0.6639, 0.3366, 0.004], ["Ga", 0.8305, 0.6686, 0.0024], ["Ga", 0.832, 0.1712, 0.9987], ["N", 0.1642, 0.6681, 0.0141], ["N", 0.3295, 0.9986, 0.0125], ["N", 0.1633, 0.1662, 0.0139], ["N", 0.3319, 0.504, 0.0145], ["N", 0.4962, 0.8366, 0.0152], ["N", 0.4935, 0.3311, 0.0159], ["N", 0.6634, 0.6699, 0.0149], ["N", 0.8318, 0.0043, 0.0135], ["N", 0.6668, 0.1695, 0.0149], ["N", 0.8333, 0.5035, 0.0156], ["N", 0.9977, 0.8379, 0.0134], ["N", 0.0004, 0.3365, 0.0133], ["Ga", 0.1662, 0.6671, 0.0573], ["Ga", 0.3324, 0.9997, 0.0567], ["Ga", 0.1659, 0.166, 0.057], ["Ga", 0.3325, 0.5005, 0.0579], ["Ga", 0.4994, 0.8337, 0.058], ["Ga", 0.4982, 0.3321, 0.0584], ["Ga", 0.6665, 0.6675, 0.0581], ["Ga", 0.8342, 0.0012, 0.0569], ["Ga", 0.6672, 0.1663, 0.058], ["Ga", 0.8343, 0.5009, 0.0583], ["Ga", 0.0005, 0.8352, 0.057], ["Ga", 1.0, 0.3338, 0.057], ["N", 0.0, 0.5, 0.0718], ["N", 0.1667, 0.8333, 0.0718], ["N", 0.0, 0.0, 0.0718], ["N", 0.1667, 0.3333, 0.0718], ["N", 0.3333, 0.6667, 0.0718], ["N", 0.3333, 0.1667, 0.0718], ["N", 0.5, 0.5, 0.0718], ["N", 0.6667, 0.8333, 0.0718], ["N", 0.5, 0.0, 0.0718], ["N", 0.6667, 0.3333, 0.0718], ["N", 0.8333, 0.6667, 0.0718], ["N", 0.8333, 0.1667, 0.0718], ["Ga", 0.0, 0.5, 0.1153], ["Ga", 0.1667, 0.8333, 0.1153], ["Ga", 0.0, 0.0, 0.1153], ["Ga", 0.1667, 0.3333, 0.1153], ["Ga", 0.3333, 0.6667, 0.1153], ["Ga", 0.3333, 0.1667, 0.1153], ["Ga", 0.5, 0.5, 0.1153], ["Ga", 0.6667, 0.8333, 0.1153], ["Ga", 0.5, 0.0, 0.1153], ["Ga", 0.6667, 0.3333, 0.1153], ["Ga", 0.8333, 0.6667, 0.1153], ["Ga", 0.8333, 0.1667, 0.1153], ["N", 0.1667, 0.6667, 0.1295], ["N", 0.3333, 1.0, 0.1295], ["N", 0.1667, 0.1667, 0.1295], ["N", 0.3333, 0.5, 0.1295], ["N", 0.5, 0.8333, 0.1295], ["N", 0.5, 0.3333, 0.1295], ["N", 0.6667, 0.6667, 0.1295], ["N", 0.8333, 1.0, 0.1295], ["N", 0.6667, 0.1667, 0.1295], ["N", 0.8333, 0.5, 0.1295], ["N", 0.0, 0.8333, 0.1295], ["N", 1.0, 0.3333, 0.1295], ["Ga", 0.1667, 0.6667, 0.1729], ["Ga", 0.3333, 1.0, 0.1729], ["Ga", 0.1667, 0.1667, 0.1729], ["Ga", 0.3333, 0.5, 0.1729], ["Ga", 0.5, 0.8333, 0.1729], ["Ga", 0.5, 0.3333, 0.1729], ["Ga", 0.6667, 0.6667, 0.1729], ["Ga", 0.8333, 1.0, 0.1729], ["Ga", 0.6667, 0.1667, 0.1729], ["Ga", 0.8333, 0.5, 0.1729], ["Ga", 0.0, 0.8333, 0.1729], ["Ga", 1.0, 0.3333, 0.1729], ["N", 0.0, 0.5, 0.1871], ["N", 0.1667, 0.8333, 0.1871], ["N", 0.0, 0.0, 0.1871], ["N", 0.1667, 0.3333, 0.1871], ["N", 0.3333, 0.6667, 0.1871], ["N", 0.3333, 0.1667, 0.1871], ["N", 0.5, 0.5, 0.1871], ["N", 0.6667, 0.8333, 0.1871], ["N", 0.5, 0.0, 0.1871], ["N", 0.6667, 0.3333, 0.1871], ["N", 0.8333, 0.6667, 0.1871], ["N", 0.8333, 0.1667, 0.1871], ["Ga", 0.0, 0.5, 0.2306], ["Ga", 0.1667, 0.8333, 0.2306], ["Ga", 0.0, 0.0, 0.2306], ["Ga", 0.1667, 0.3333, 0.2306], ["Ga", 0.3333, 0.6667, 0.2306], ["Ga", 0.3333, 0.1667, 0.2306], ["Ga", 0.5, 0.5, 0.2306], ["Ga", 0.6667, 0.8333, 0.2306], ["Ga", 0.5, 0.0, 0.2306], ["Ga", 0.6667, 0.3333, 0.2306], ["Ga", 0.8333, 0.6667, 0.2306], ["Ga", 0.8333, 0.1667, 0.2306], ["N", 0.1667, 0.6667, 0.2448], ["N", 0.3333, 1.0, 0.2448], ["N", 0.1667, 0.1667, 0.2448], ["N", 0.3333, 0.5, 0.2448], ["N", 0.5, 0.8333, 0.2448], ["N", 0.5, 0.3333, 0.2448], ["N", 0.6667, 0.6667, 0.2448], ["N", 0.8333, 1.0, 0.2448], ["N", 0.6667, 0.1667, 0.2448], ["N", 0.8333, 0.5, 0.2448], ["N", 0.0, 0.8333, 0.2448], ["N", 1.0, 0.3333, 0.2448], ["H", 0.3333, 1.0, 0.2674], ["H", 0.1667, 0.1667, 0.2674], ["H", 0.3333, 0.5, 0.2674], ["H", 0.5, 0.8333, 0.2674], ["H", 0.6667, 0.6667, 0.2674], ["H", 0.6667, 0.1667, 0.2674], ["H", 0.8333, 0.5, 0.2674], ["H", 0.0, 0.8333, 0.2674], ["H", 1.0, 0.3333, 0.2674], ["O", 0.8035, 0.6537, 0.961], ["O", 0.2399, 0.9085, 0.7641], ["O", 0.6408, 0.8427, 0.9608], ["O", 0.9531, 0.7935, 0.9152], ["O", 0.4156, 0.9592, 0.8476], ["O", 0.3006, 0.4322, 0.8547], ["O", 0.3607, 0.491, 0.9123], ["Y", 0.6445, 0.2131, 0.7533], ["Ta", 0.4282, 0.2485, 0.7995], ["O", 0.5589, 0.5258, 0.6646], ["Y", 0.6247, 0.44, 0.8705], ["O", 0.0807, 0.4249, 0.7475], ["Ta", 0.1416, 0.0238, 0.7579], ["O", 0.8363, 0.1955, 0.9577], ["O", 0.1873, 0.9662, 0.8787], ["O", 0.6048, 0.6026, 0.8481], ["O", 0.4735, 0.3055, 0.8373], ["O", 0.5586, 0.3139, 0.7148], ["O", 0.4849, 0.0046, 0.7299], ["O", 0.6318, 0.8009, 0.6649], ["O", 0.6549, 0.6124, 0.9078], ["Ta", 0.3546, 0.8409, 0.7536], ["O", 0.5843, 0.3621, 0.7706], ["Y", 0.7369, 0.5194, 0.6941], ["O", 0.4981, 0.4772, 0.9621], ["O", 0.5089, 0.3357, 0.9144], ["O", 0.893, 0.4657, 0.709], ["O", 0.7362, 0.1052, 0.8326], ["Ta", 0.5015, 0.6301, 0.6907], ["O", 0.8021, 0.4796, 0.9156], ["Ta", 0.955, 0.6107, 0.8264], ["O", 0.8807, 0.7407, 0.8243], ["O", 0.8089, 0.4801, 0.8484], ["O", 0.0115, 0.2854, 0.7005], ["O", 0.0574, 0.4996, 0.8315], ["O", 0.7267, 0.3526, 0.6609], ["O", 0.3442, 0.6966, 0.9596], ["Ta", 0.9893, 0.6514, 0.9309], ["O", 0.0402, 0.1651, 0.8428], ["Ta", 0.9388, 0.1943, 0.7389], ["Ta", 0.5517, 0.9824, 0.8201], ["O", 0.3319, 0.1892, 0.6627], ["O", 0.3515, 0.4648, 0.7135], ["O", 0.1091, 0.6788, 0.9007], ["O", 0.2968, 0.6883, 0.864], ["O", 0.9671, 0.8939, 0.7697], ["O", 0.2668, 0.7245, 0.722], ["O", 0.5542, 0.7741, 0.7193], ["Y", 0.6793, 0.2103, 0.9317], ["O", 0.9745, 0.9704, 0.6624], ["O", 0.3821, 0.3788, 0.778], ["Ta", 0.8511, 0.1073, 0.8667], ["O", 0.822, 0.0051, 0.7271], ["O", 0.667, 0.737, 0.7869], ["O", 0.1704, 0.8566, 0.6648], ["Ta", 0.1238, 0.3655, 0.8439], ["O", 0.984, 0.0113, 0.9558], ["Ta", 0.1037, 0.503, 0.7848], ["Y", 0.3695, 0.0826, 0.6955], ["O", 0.8906, 0.026, 0.9004], ["O", 0.8845, 0.6758, 0.6599], ["O", 0.3167, 0.1653, 0.958], ["O", 0.5314, 0.0181, 0.9589], ["Y", 0.4513, 0.6364, 0.8748], ["O", 0.8391, 0.2212, 0.7692], ["O", 0.1887, 0.1996, 0.9104], ["Y", 0.6383, 0.9779, 0.6942], ["O", 0.9953, 0.5247, 0.9593], ["O", 0.5181, 0.1315, 0.7977], ["O", 0.8759, 0.7414, 0.713], ["O", 0.1896, 0.3373, 0.9595], ["O", 0.119, 0.7742, 0.8402], ["Y", 0.7819, 0.8344, 0.9264], ["O", 0.8413, 0.9314, 0.8469], ["O", 0.9928, 0.2979, 0.8801], ["O", 0.3693, 0.8943, 0.9112], ["Ta", 0.2617, 0.829, 0.8737], ["O", 0.8001, 0.1404, 0.6603], ["Y", 0.0056, 0.213, 0.9291], ["O", 0.66, 0.3479, 0.9637], ["Ta", 0.7095, 0.7638, 0.8259], ["O", 0.491, 0.0091, 0.6657], ["O", 0.0327, 0.4608, 0.6605], ["Ta", 0.3349, 0.3386, 0.9328], ["O", 0.57, 0.8128, 0.9066], ["Ta", 0.4531, 0.383, 0.7393], ["Y", 0.1547, 0.9919, 0.9267], ["O", 0.5717, 0.825, 0.8358], ["O", 0.7282, 0.1335, 0.8925], ["Ta", 0.8613, 0.3198, 0.6826], ["O", 0.9612, 0.5622, 0.7865], ["O", 0.754, 0.1916, 0.7142], ["O", 0.0796, 0.1602, 0.753], ["O", 0.1247, 0.812, 0.9576], ["Ta", 0.0098, 0.8487, 0.6835], ["Y", 0.1703, 0.5159, 0.7029], ["Ta", 0.6585, 0.4969, 0.9388], ["O", 0.2296, 0.096, 0.7998], ["Ta", 0.4774, 0.844, 0.9379], ["O", 0.2665, 0.6696, 0.7813], ["Y", 0.0681, 0.9667, 0.8392], ["Y", 0.7574, 0.7958, 0.744], ["O", 0.6062, 0.5729, 0.7238], ["O", 0.5163, 0.9028, 0.7819], ["O", 0.1337, 0.9666, 0.7154], ["O", 0.3306, 0.1815, 0.74], ["O", 0.3472, 0.6204, 0.6671], ["O", 0.1435, 0.3691, 0.8018]]}, "definitions": "The barrier for holes is the channel's valence edge less the insulator's, and that for electrons is the insulator's conduction edge less the channel's. By our own rule, the glass's valence edge passes over one filled level for every 20 anions, which in oxides usually puts it 0.2 to 0.7 eV under the highest, and with nitrogen can put it further. Its conduction edge passes over up to as many empty levels that are spread over fewer than ten atoms.", "run_times": ["r²SCAN and HSE06 on the channel's crystal (4 atoms): 11 s on 16 vCPUs (Intel Xeon).", "melt, quench and vibrations of the glass with PET-MAD, 6 runs (99 atoms): 1,060 to 2,200 s each on 4 vCPUs (AMD EPYC, Intel Xeon).", "r²SCAN relaxation of the glass in the DFT code, 6 runs (99 atoms): 220 to 513 s each on 16 vCPUs (AMD EPYC, Intel Xeon).", "levels of the glass in the DFT code, once with HSE06 and twice with dielectric-dependent PBE0, 6 runs (99 atoms): 176 to 459 s each on 16 vCPUs (AMD EPYC, Intel Xeon).", "melt and quench of the insulator on the channel with PET-MAD, 10 runs (276 atoms): 1,304 to 1,687 s each on 16 vCPUs (AMD EPYC).", "r²SCAN relaxation of the stack in the DFT code, 10 runs (366 atoms): 372 to 1,172 s each on 16 vCPUs (AMD EPYC, Intel Xeon)."]}